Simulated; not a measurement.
{"formula": "BSb", "space_group": "F-43m", "property": "relaxed structure and ground state", "method": {"name": "r²SCAN0", "program": "dft", "in_general": "The crystal is relaxed with density functional theory in a plane-wave PAW code, using r²SCAN0, a hybrid of r²SCAN with a quarter of exact exchange, with spin. DFT starts from a learned potential's guess (PET-MAD or PET-OMat) where that lies near the starting structure, and from the starting structure too where the guess goes far. A few collinear magnetic orders are tried wherever a moment survives, and the relaxation keeps the starting symmetry unless such an order lowers it. All this is at 0 K, for perfectly ordered crystals, without zero-point energy, spin–orbit coupling, a Hubbard U or long-range dispersion forces. Here r²SCAN relaxes each crystal first and searches its magnetic orders. r²SCAN0 then relaxes it again on a coarser k-mesh, and its energy is corrected to the usual mesh by the change that r²SCAN shows between the two. In HSE06, where we tested it, that leaves an error of about 2 meV per atom in an insulator, and up to 20 in a metal. Where both functionals give a crystal no moments and a gap of over 0.15 eV, and r²SCAN shows that the coarser mesh displaces its structure, that is corrected in the same way.", "caveats": ["r²SCAN0 is meant for wide gaps. In our tests, those that it put under 5 eV were 0.8 eV too wide on average."]}, "values": {"volume_Å3_per_atom": 17.74, "density_g_per_cm3": 6.21, "formation_energy_eV_per_atom": 0.262, "band_gap_eV": 1.92, "least_direct_gap_eV": 4.36, "magnetic_order": "none"}, "structure": {"cell": {"a": 5.216}, "sites": [["B", "4a", 0, 0, 0], ["Sb", "4c", 0.25, 0.25, 0.25]], "relaxed_in": "r²SCAN0", "starting_structure": "a calculated one from the Materials Project", "before_relaxation": {"space_group": "F-43m", "cell": {"a": 5.282}, "sites": [["B", "4a", 0, 0, 0], ["Sb", "4c", 0.25, 0.25, 0.25]]}}, "notes_on_the_results": {"notes": ["Relaxed BSb: space group F-43m, 2 atoms in the primitive cell, 17.74 Å³ per atom, 6.21 g/cm³", "Neighbours: B has 4 Sb at 2.26 Å. Sb has 4 B at 2.26 Å [SbB₄ tetrahedron]. The shortest Sb–Sb distance is 3.69 Å.", "Formation energy: 0.262 eV per atom, from α-rhombohedral B (space group R-3m) and rhombohedral Sb (space group R-3m).", "Magnetism: no moments.", "r²SCAN had relaxed the crystal to 18.07 Å³ per atom.", "Band gap (r²SCAN0): 1.92 eV, indirect, from Γ to X. The least direct gap is 4.36 eV, at Γ. On this structure r²SCAN's gap is 0.84 eV, and its least direct gap is 3.01 eV. r²SCAN0 is meant for wide gaps. In our tests, those that it put under 5 eV were 0.8 eV too wide on average."]}, "run_times": {"this_calculation": ["The learned potential PET-MAD, first guess at the structure, which DFT may not use (2 atoms): 13 s on 4 vCPUs (AMD EPYC).", "r²SCAN single point, 4 runs (2 atoms): from 7 s (6×6×6 k-mesh, spin-polarised) to 15 s (1,024 k-points) on 4 vCPUs (Intel Xeon), summing to 45 s.", "r²SCAN relaxation (2 atoms, 8×8×8 k-mesh, 4 steps): 6 s on 4 vCPUs (Intel Xeon).", "r²SCAN0 relaxation (2 atoms, 6×6×6 k-mesh, 4 steps): 16 s on 16 vCPUs (Intel Xeon).", "r²SCAN single point with band energies, 2 runs (2 atoms, 9×9×9 k-mesh): 13 s (bands at 12 k-points) and 16 s (bands at 132 k-points) on 4 vCPUs (Intel Xeon).", "r²SCAN0 single point (2 atoms, 432 k-points): 7 s on 16 vCPUs (Intel Xeon).", "r²SCAN0 single point with band energies, 2 runs (2 atoms, 432 k-points, bands at 1 k-point): 19 to 20 s each on 16 vCPUs (Intel Xeon).", "Together these used 23 vCPU-minutes."]}}